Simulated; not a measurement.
{"formula": "SrCuCo2F8", "space_group": "Cmmm", "property": "refractive index and optical absorption", "method": {"name": "r²SCAN+U by independent particles, moved to HSE06's gap, without excitons, local fields, phonons or spin–orbit coupling", "program": "dft", "known_error": "We have no test on magnets, and in our tests on 54 other crystals with direct gaps over 1.2 eV, it missed the refractive index measured below the gap by 3% on average."}, "notes": ["The onsets share the error of HSE06's gap. In our tests on 44 magnetic insulators of 3d metals, HSE06 missed the measured gap, mostly an edge of absorption, by 0.7 eV on average, and was usually too wide.", "The remaining notes are on the crystal's structure and ground state.", "r²SCAN+U can choose the wrong magnetic order, or give one to a crystal that really has none."], "caution": "Some of these results are doubtful; see the notes after them.", "values": {"refractive_index_at_long_wavelengths": 1.51, "electronic_permittivity": 2.28, "refractive_index_at_589_nm": 1.53, "refractive_index_at_589_nm_by_polarisation": {"along a": 1.56, "along b": 1.47, "along c": 1.54}, "birefringence_at_long_wavelengths": 0.071, "birefringence_at_589_nm": 0.086, "abbe_number": 43, "onset_of_direct_absorption_at_1_per_μm_eV": 3.73, "onset_above_band_gap_eV": 0.33, "onset_of_direct_absorption_at_10_per_μm_eV": 4.76, "direct_absorption_at_589_nm_per_μm": 0, "efficiency_of_an_ideal_solar_cell_0.5_μm_thick_by_direct_absorption_percent": 0.4}, "structure": {"cell": {"a": 6.787, "b": 7.207, "c": 6.594}, "sites": [["Sr", "2a", 0, 0, 0], ["Cu", "2d", 0, 0, 0.5], ["Co", "4l", 0, 0.5, 0.2661], ["F", "4i", 0, 0.3318, 0], ["F", "4j", 0, 0.316, 0.5], ["F", "8o", 0.2013, 0, 0.291]], "relaxed_in": "r²SCAN+U (U = 2.3 eV on Co)", "starting_structure": "a calculated one from the Alexandria database"}, "ground_state": {"method": "r²SCAN+U", "program": "dft", "energy_above_hull_meV_per_atom": 89, "magnetic_order": "antiferromagnetic"}, "notes_on_the_results": {"notes": ["Every transition is moved up by 2.17 eV, which makes the least direct gap 3.42 eV, as in HSE06. The band gap in HSE06 is 3.40 eV, and without phonons nothing is absorbed between the two.", "The transition across r²SCAN+U's least direct gap is forbidden or nearly so: its Kane energy 2|p|²/m is under 0.01 eV. No transition at that point up to 3.0 eV higher has a mean Kane energy of 1 eV.", "Direct absorption that is under 1 per μm, but can still matter in a thick piece, begins at the least direct gap of 3.42 eV.", "Some polarisation reaches 1 per μm at 3.72 eV, and each has done so by 6.24 eV. But they don't all reach it at once until 6.82 eV. By axis, it is first reached at 3.72 eV along a, 6.24 eV along b and 3.72 eV along c.", "Up to 10 eV, the mean ε₂, smoothed by 0.1 eV, has 6 peaks, of which the lowest in energy and the most prominent are 0.14 at 4.2 eV, 1.5 at 4.8 eV, 0.76 at 7.1 eV and 0.78 at 8.4 eV.", "The shift exceeds the gap that it corrects, so the strength of the absorption near the edge is uncertain. Where that absorption is strong, the index is uncertain too, even at long wavelengths. In a magnet one shift for all transitions is crude, and those within an ion's own shell, which colour many such crystals, are missing.", "The remaining notes are on the crystal's structure and ground state.", "The crystal has moments on Cu, which has no U, and in our tests on such compounds the gap in r²SCAN+U was typically a third of HSE06's."]}, "run_times": {"this_property": ["HSE06 single point with band energies (24 atoms, 3×3×3 k-mesh, bands at 6 k-points, spin-polarised): 55 s on 16 vCPUs (AMD EPYC).", "r²SCAN+U single point with independent-particle optics (24 atoms, 128 k-points, 220 bands, k·p interpolation between the k-points, spin-polarised): 2.1 min on 16 vCPUs (AMD EPYC).", "r²SCAN+U single point with independent-particle optics (24 atoms, 128 k-points, 1 k-point for the optics, 61 empty bands, spin-polarised): 29 s on 16 vCPUs (AMD EPYC).", "Together these used 57 vCPU-minutes."]}}